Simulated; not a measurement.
{"formula": "CaMgAuGa", "space_group": "Cmc2_1", "property": "optical response and colour of a metal", "method": {"name": "r²SCAN", "program": "dft", "known_error": "In our tests on 21 metals, its reflectance near 633 nm missed the measured one by 4 percentage points in the median, but by 19 to 28 in copper, TiN and AuAl₂, and in an earlier test by 38 in VN."}, "notes": ["The spectrum is that of independent particles, without local fields or spin–orbit coupling. The free electrons' damping isn't calculated, but taken as 0.1 eV. The transitions between bands are smeared by 0.1 eV, and their lifetimes, which would smooth peaks and dips, are left out.", "A reflectance is a flat surface's at normal incidence, and the colour is that of its mirror reflection in daylight. They and ε are means over polarisations. The film is free-standing and has that mean ε, and the sunlight is AM1.5G. The sphere is far smaller than the wavelength, and a value for a range is a mean over photon energy. The dip is the lowest clear local minimum from 390 to 750 nm, and its place is only rough.", "r²SCAN puts the filled d bands of Au too high, so any transitions from them begin too low, in a true metal by some tenths of an eV.", "The lowest plasmon is taken as the first energy at which ε₁ rises through zero with an ε₂ under 2, or under 5 if that zero is sharp. The strongest peak of energy loss can lie far higher. Over 8 eV ε₁ often grazes zero, so the plasmon can be many eV wide, and another zero could have counted. Its energy hasn't been tested against measurement."], "structure": {"cell": {"a": 4.444, "b": 10.262, "c": 7.5}, "sites": [["Ca", "4a", 0, 0.0691, 0], ["Mg", "4a", 0, 0.3559, 0.1814], ["Au", "4a", 0, 0.2182, 0.4895], ["Ga", "4a", 0, 0.3544, 0.794]], "relaxed_in": "r²SCAN", "starting_structure": "a calculated one from the Open Quantum Materials Database"}, "values": {"unscreened_plasma_energy_of_free_electrons_eV": 4.36, "least_unscreened_plasma_energy_over_polarisations_eV": 3.61, "polarisation_of_plasmon_and_onset": "along c", "lowest_plasmon_eV": 10.77, "interband_onset_eV": null, "reflectance_percent": {"450 nm": 59, "550 nm": 53, "633 nm": 49, "650 nm": 49}, "permittivity_at_633_nm": {"ε1": 1.3, "ε2": 16}, "dip_in_reflectance": {"wavelength_nm": 630, "reflectance_percent": 49}, "interband_ε2": {"0.5 eV": 38, "0.75 eV": 41, "1 eV": 36, "1.25 eV": 28, "1.5 eV": 17, "2 eV": 16, "3 eV": 12, "5 eV": 3.3}, "colour_CIELAB": {"L*": 78, "a*": -1, "b*": -6, "C*": 6}, "sunlight_absorbed_by_an_opaque_piece_percent": 39, "daylight_through_a_10_nm_film_percent": 24, "width_of_hyperbolic_range_eV": 0.0, "absorption_of_a_small_sphere_in_water_um2_per_um3": {"400 to 700 nm": 16, "700 to 1350 nm": 6.3}, "mean_interband_ε2_from_800_to_2500_nm": 32}, "ground_state": {"method": "r²SCAN", "program": "dft", "energy_above_hull_meV_per_atom": 49, "magnetic_order": "none"}, "notes_on_the_results": {"notes": ["The free electrons' plasma energy is 4.36 eV (4.4 along a, 3.6 along b and 5.0 along c). The plasmon is given for light polarised along c, where the crystal conducts best. That polarisation's ε₁ first rises through zero at 2.17 eV, but with an ε₂ of 14 that is too damped to count as a plasmon. The lowest zero that is sharp, or has little loss, is the plasmon at 10.77 eV.", "Up to 8 eV, the mean ε₂ of the transitions between bands has a local peak of 19 at 2.4 eV. For light polarised along c, the ε₂ of the transitions between bands is already over 1 at 0.3 eV, the lowest energy that is looked at, so no onset is given. A clear window, in which it stays under 1 just above the plasmon, is looked for only where the plasmon lies under 5 eV.", "At 633 nm, by axis, ε is 2.2 + 13i along a, 4.3 + 21i along b and −2.5 + 14i along c. Depending on the polarisation, it reflects 44% along a, 52% along b and 51% along c, a contrast of 8 points.", "The absorption of a small sphere of it in water has no strong, clear peak between 0.5 and 5 eV, but rises to 132 μm² per μm³ by 5 eV. The sphere's plasmon needs ε₁ near −3.5 and a small ε₂.", "From 1.61 eV to 2.49 eV, ε₁ is negative for one polarisation and positive for another. But to count as hyperbolic it has to be larger in size than ε₂ in both, and no such range is 0.05 eV wide. Within that stretch it comes nearest at 1.80 eV, where ε is −2.4 + 12i along a, 4.8 + 18i along b and −4.6 + 13i along c."]}, "run_times": {"this_property": ["r²SCAN single point with independent-particle optics (8 atoms, 400 k-points, 200-point k-mesh for the optics, 112 bands, k·p interpolation between the k-points): 89 s on 4 vCPUs (AMD EPYC)."]}}